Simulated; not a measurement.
{"formula": "La4Zr3O12", "space_group": "P1", "property": "point defect", "of": {"defect": "Cl on O's site", "site": ["O", "1a", 0.663, 0.4872, 0.1846]}, "method": {"name": "HSE06 supercell at one k-point, with the atoms held where r²SCAN left them after a search in PBEsol, and corrected for its size", "program": "VASP 6.6.1, with our DFT code for the band gap and the permittivities, and pydefect 0.10.1 for the correction"}, "notes": ["Only the nearest neighbours are listed, so longer bonds may be left out.", "The remaining notes are on the crystal's structure and ground state.", "The gap in r²SCAN is typically 20 to 30% too narrow, by our tests."], "caution": "Some of these results are doubtful; see the notes after them.", "values": {"host_band_gap_eV": 5.47, "stable_charges": [1, 0, -1], "transition_levels": [{"charges": "+1/0", "above_valence_band_eV": 4.36, "below_conduction_band_eV": 1.11}, {"charges": "0/-1", "above_valence_band_eV": 4.75, "below_conduction_band_eV": 0.73}]}, "structure": {"cell": {"a": 6.622, "b": 6.635, "c": 6.638, "alpha": 98.03, "beta": 98.81, "gamma": 100.44}, "sites": [["La", "1a", 0, 0, 0], ["La", "1a", 0.0981, 0.2662, 0.5671], ["La", "1a", 0.4024, 0.788, 0.7201], ["La", "1a", 0.5629, 0.0938, 0.2636], ["Zr", "1a", 0.3245, 0.5352, 0.1561], ["Zr", "1a", 0.7177, 0.4068, 0.8758], ["Zr", "1a", 0.8445, 0.7008, 0.4631], ["O", "1a", 0.023, 0.3791, 0.9584], ["O", "1a", 0.1016, 0.9446, 0.6737], ["O", "1a", 0.1052, 0.5824, 0.4159], ["O", "1a", 0.275, 0.2513, 0.2676], ["O", "1a", 0.2855, 0.81, 0.0546], ["O", "1a", 0.3974, 0.4544, 0.8392], ["O", "1a", 0.5244, 0.7588, 0.4076], ["O", "1a", 0.6384, 0.0971, 0.9184], ["O", "1a", 0.663, 0.4872, 0.1846], ["O", "1a", 0.7522, 0.3183, 0.5696], ["O", "1a", 0.7701, 0.6994, 0.7692], ["O", "1a", 0.8801, 0.9529, 0.3097]], "relaxed_in": "r²SCAN", "starting_structure": "a guess, made by putting other elements into another crystal's structure, and relaxing or resizing it with learned potentials"}, "ground_state": {"method": "r²SCAN", "program": "our DFT code", "energy_above_hull_meV_per_atom": 65, "magnetic_order": "none"}, "notes_on_the_results": {"notes": ["Charges from +1 to −1 were calculated, in a supercell of 57 atoms whose images lie 9.5 Å apart. There, at one mean-value k-point, away from Γ, VASP relaxed 13 defect structures with PBEsol, and then, with r²SCAN, the best at each charge that the defect held. A relaxation stops, often at its first step in the second functional, once it is predicted to gain under 4 meV more in the first or 8 meV in the second, and that gain is counted. One that runs out of steps may have up to 50 meV left. The size correction (after Kumagai and Oba) uses a static permittivity of 22 to 30 by axis. Of three sites it is on the one that is lowest at a charge of +1, by 0.05 and 0.48 eV in PBEsol. Its other charges were started only there, and on another site its levels may differ. Of the twelve sites that O has, only three were calculated.", "VASP then ran HSE06 on four of the defect's structures and on the perfect cell, with the atoms held. Those are the states that were stable in r²SCAN or might become so, and the hybrid hasn't tested any other charge. The valence-band top is the perfect cell's highest level, moved by r²SCAN's step from its k-point to the true top, and the gap of 5.5 eV is HSE06's by our DFT code.", "As the Fermi level rises through the gap, the defect's charge goes from +1 to 0, then −1. (+1/0) lies 4.36 eV above the valence-band top and 1.11 eV below the conduction-band bottom. (0/−1) lies 4.75 eV above the valence-band top and 0.73 eV below the conduction-band bottom.", "Counting from the valence-band top, the study from r²SCAN's energies, in the same gap, has (+1/0) at 4.27 eV; (0/−1) at 4.73 eV.", "At a charge of +1, it has 3 Zr at 2.52 to 2.82 Å, 5 O at 2.71 to 3.06 Å and 1 La at 2.88 Å, where O had 3 Zr at 2.15 to 2.30 Å, 5 O at 2.56 to 3.00 Å and 1 La at 2.72 Å, and lies 0.3 Å off the site. At a charge of 0, with one unpaired electron and 52% of the atoms' spin on one Zr, it has 3 Zr at 2.52 to 2.83 Å, 4 O at 2.74 to 2.88 Å and 1 La at 2.93 Å, where O had 3 Zr at 2.15 to 2.30 Å, 4 O at 2.56 to 3.00 Å and 1 La at 2.72 Å, and lies 0.3 Å off the site. At a charge of −1, it has 3 Zr at 2.53 to 2.82 Å, 4 O at 2.75 to 2.86 Å and 1 La at 2.97 Å, where O had 3 Zr at 2.15 to 2.30 Å, 4 O at 2.56 to 3.00 Å and 1 La at 2.72 Å, and lies 0.3 Å off the site.", "Much of the conduction-band bottom lies on La, whose 4f levels r²SCAN misplaces, so the defect's levels are less sure than usual.", "In the study in r²SCAN, the last electron at a charge of −1 is bound hardly more deeply, if at all, than one that traps itself in the perfect crystal, which gains 0.66 eV with its self-interaction avoided. So it may belong or pass to the host, and that charge may not be stable. HSE06 often makes so wide a gap too narrow, by a few tenths of an eV or, in the widest, by over 2 eV, so levels may lie further from one edge or both than is given, and one just inside the true gap may be missed.", "The remaining notes are on the crystal's structure and ground state.", "Another structure of this formula, one built by analogy with a form of Y₄Zr₃O₁₂, in space group P-1, lies 24 meV per atom below the crystal."], "on_the_method": {"known_error": "Twenty donors' levels were 0.13 eV from measured ones on average, but the eight deeper than 0.1 eV were 0.3 off and the worst 1.2."}}, "run_times": {"this_property": ["Our DFT code, r²SCAN single point (19 atoms, 36 k-points): 22 s on 4 vCPUs (AMD EPYC).", "Our DFT code, HSE06 single point with band energies (19 atoms, 3×3×3 k-mesh, bands at 6 k-points): 2.9 min on 16 vCPUs (AMD EPYC).", "Our DFT code, r²SCAN single point with band energies (19 atoms, 75 k-points, bands at 4 k-points): 12 s on 16 vCPUs (AMD EPYC).", "Our DFT code, r²SCAN DFPT Γ-point phonons, permittivity and Born charges with their ground state (19 atoms, 36 k-points, further k-points of its own for the field's response): 81 s on 16 vCPUs (AMD EPYC).", "pydefect, finite-size charge corrections, 20 runs: 2 to 3 s each on 4 vCPUs, summing to 56 s.", "Its runs, timed or not, include those on the perfect crystal, and the semilocal search for the defect's structures."]}}